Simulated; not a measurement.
{"formula": "C4H8Cl2NpO3", "space_group": "C2/c", "property": "refractive index and optical absorption", "method": {"name": "r²SCAN+rVV10 by independent particles, moved to HSE06's gap, without excitons, local fields, phonons or spin–orbit coupling", "program": "dft", "known_error": "We have no test on magnets, and in our tests on 54 other crystals with direct gaps over 1.2 eV, it missed the refractive index measured below the gap by 3% on average."}, "notes": ["Spin–orbit coupling, which is left out, splits a partly filled f shell, and may change the gap and this spectrum markedly.", "The onsets share the error of HSE06's gap. We have no test on such magnets, and in our tests on four magnetic dioxides of actinides HSE06 missed the measured gap by 0.3 eV on average.", "Coordinates of k are in the reciprocal axes of the conventional cell.", "The remaining notes are on the crystal's structure and ground state.", "A partly filled 5f shell has several states in r²SCAN, and a calculation can end in one that is up to 0.1 eV per atom above the lowest, with another gap and another ranking of the magnetic orders.", "The ground state's moments on neptunium are the spins alone, without the orbital moments that spin–orbit coupling brings. The real moments on neptunium, and their order, may be quite different, or they may vanish.", "r²SCAN puts the filled 5f levels of neptunium too high and the empty ones too low, so the real gap may be much wider than r²SCAN's.", "With spin–orbit coupling a gap in r²SCAN+rVV10 is usually too narrow, so it needn't be nearer the real one than the gap without.", "r²SCAN+rVV10 can choose the wrong magnetic order, or give one to a crystal that really has none."], "caution": "The crystal's structure or ground state is in some doubt; see the notes after the results.", "values": {"refractive_index_at_long_wavelengths": 1.74, "electronic_permittivity": 3.01, "refractive_index_at_589_nm": 1.78, "refractive_index_at_589_nm_by_polarisation": {"perpendicular to the bc plane": 1.74, "along b": 1.79, "along c": 1.81}, "birefringence_at_long_wavelengths": 0.029, "birefringence_at_589_nm": 0.072, "abbe_number": 18, "onset_of_direct_absorption_at_1_per_μm_eV": 3.41, "onset_above_band_gap_eV": 0.37, "onset_of_direct_absorption_at_10_per_μm_eV": 3.55, "direct_absorption_at_589_nm_per_μm": 0, "efficiency_of_an_ideal_solar_cell_0.5_μm_thick_by_direct_absorption_percent": 1.5}, "structure": {"cell": {"a": 10.532, "b": 9.938, "c": 8.681, "beta": 110.82}, "sites": [["Np", "4e", 0, 0.0586, 0.25], ["H", "8f", 0.0752, 0.4676, 0.9368], ["H", "8f", 0.1358, 0.4033, 0.786], ["H", "8f", 0.1582, 0.3712, 0.1881], ["H", "8f", 0.1972, 0.3375, 0.4016], ["C", "8f", 0.0731, 0.4812, 0.8112], ["C", "8f", 0.1217, 0.379, 0.2909], ["O", "4e", 0, 0.2946, 0.25], ["O", "8f", 0.1772, 0.0614, 0.3275], ["Cl", "8f", 0, 0.158, 0.5549]], "relaxed_in": "r²SCAN+rVV10", "starting_structure": "a measured one from the Crystallography Open Database"}, "ground_state": {"method": "r²SCAN+rVV10", "program": "dft", "energy_above_hull_meV_per_atom": 171, "magnetic_order": "antiferromagnetic", "kind_of_order_is_decided_in_this_method": false}, "notes_on_the_results": {"notes": ["Every transition is moved up by 1.87 eV, which makes the least direct gap 3.04 eV, as in HSE06. That is also its band gap.", "The transition across r²SCAN+rVV10's least direct gap, at the zone-boundary point k = (0, 1, 0), is forbidden or nearly so: its Kane energy 2|p|²/m is under 0.01 eV. No transition at that point up to 3.0 eV higher has a mean Kane energy of 1 eV.", "Direct absorption that is under 1 per μm, but can still matter in a thick piece, begins at the least direct gap of 3.04 eV.", "Some polarisation reaches 1 per μm at 3.39 eV, and at 4.96 eV all of them do, a spread of 1.58 eV. The first polarisation lies along c and the last perpendicular to the bc plane, 89° apart. In between, the strongest absorption falls back to 0.17 per μm, at 3.96 eV.", "Up to 10 eV, the mean ε₂, smoothed, has 7 peaks, of which the lowest in energy and the most prominent are 1.6 at 3.7 eV, 2.2 at 4.3 eV, 1.7 at 4.8 eV and 2.4 at 9.4 eV.", "Sunlight (AM1.5G) offers 1.7 mA/cm² above the band gap of 3.04 eV, of which a film 500 nm thick on a mirror, with no reflection at its front, absorbs 0.6. With only the radiative loss of a perfect absorber with that gap, a film's efficiency would be 1.5%. That is as uncertain as the absorption near the edge.", "The shift exceeds the gap that it corrects, so the strength of the absorption near the edge is uncertain. Where that absorption is strong, the index is uncertain too, even at long wavelengths. In a magnet one shift for all transitions is crude, and those within an ion's own shell, which colour many such crystals, are missing. Local fields would lower the index and the absorption most for light polarised perpendicular to its chains. With Np, spin–orbit coupling could lower the edge by anything from almost nothing to about 1.2 eV, depending on which states form it. If p, d or f levels of Np form a band edge, spin–orbit coupling mixes them, which can brighten a weak or forbidden transition, though not one that parity forbids, and can shrink the spread between polarisations. r²SCAN+rVV10 misplaces the f levels of Np, so the transitions from or to them are unreliable.", "The remaining notes are on the crystal's structure and ground state.", "Its volume ends 6% smaller than in the measured structure from which it began. The calculation leaves out thermal and zero-point expansion.", "The magnetic order is undecided, since the lowest states are too close to rank with confidence.", "The gap depends on the order: in r²SCAN+rVV10 and on the same k-points, another state, with a net moment of 1.0 μB per formula unit, has a gap that is 0.15 eV narrower."]}, "run_times": {"this_property": ["HSE06 single point with band energies, 2 runs (36 atoms, 18 k-points, bands at 6 k-points, spin-polarised): 5.9 to 6.7 min each on 16 vCPUs (AMD EPYC).", "PBEsol+U single point, 2 runs (36 atoms, 9 k-points, spin-polarised): 20 to 29 s each on 4 vCPUs (AMD EPYC).", "PBEsol+U search for the lowest filling of the orbitals (36 atoms, 9 k-points, spin-polarised, light settings): 70 s on 4 vCPUs (AMD EPYC).", "r²SCAN+rVV10 single point with independent-particle optics, 2 runs (36 atoms, 100 k-points, spin-polarised): 2.0 min (1 k-point for the optics, 69 empty bands) and 13 min (121 empty bands) on 16 vCPUs (AMD EPYC).", "Together these used 7.5 vCPU-hours."]}}